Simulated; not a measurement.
{"title": "Selective deposition: the packing of a layer of OctPO₃H₂ [octylphosphonic acid] on bare Cu(111)", "series": [{"series": "Selective deposition: a layer of OctPO₃H₂ [octylphosphonic acid] on each surface", "what_changes": "the surface"}, {"series": "Selective deposition: a layer of each inhibitor on bare Cu(111)", "what_changes": "the inhibitor"}], "layer": "a layer of PC₈H₁₈O₃ from OctPO₃H₂, held by O–Cu bonds", "equation": "OctPO₃H₂ → PC₈H₁₈O₃* + ½ H₂", "notation": "A star marks what is bound to the surface.", "method": {"slab": "The slab was cut from the bulk crystal, with 4 atomic layers. The lowest 2 are held at the bulk's places. Its pattern was then repeated in a wider cell. For this record DFT relaxed all but the 54 held atoms of the slab's 108 (Cu₁₀₈), in a periodic cell of 13.08 by 13.08 Å at 120° (1.48 nm²) that is 32.5 Å high.", "dft": "Plane-wave PAW DFT, with a cutoff of 540 eV (around which the plane waves fade out), a 2×2 mesh of k-points shifted from Γ by 0.5 and 0.5 of a step, Gaussian smearing of 0.2 eV and a dipole correction. Each gas is one molecule in a box, at the same cutoff. Structures were converged on r²SCAN+rVV10's own forces, nearly always to 0.04 eV/Å, and to 0.1 unless a doubt says otherwise, by our optimiser, in which a learned potential only chooses the next point. Each energy is then a single point with a search for lower electronic states, magnetic ones included. The values in optB88-vdW, rev-vdW-DF2 and RPBE are such single points on r²SCAN+rVV10's structures, and not those methods' own minima or saddles. RPBE has no dispersion term, so can put a state that dispersion binds, as it does a large adsorbed molecule, far too high.", "form": "Its form is the product of a first reaction on the clean face: scission of its O–H bond. Our rule on r²SCAN+rVV10's rates picked it as the likeliest to last, of the forms that were calculated. The hydrogen that it leaves on the face is taken to go as H₂, with no barrier calculated. The fragment may well go on to lose more, which this layer leaves out.", "search": "Molecules were added one at a time, from 885 starts in all, which the potential PET-MAD (PET-MAD-S 1.6, learned from r²SCAN without spin), with D3(BJ) added, relaxed and ranked. The molecules could change their sites, and evenly spaced starts were tried too. The best were also annealed from 450 K with a second learned potential. At each listed coverage DFT took a few steps from the best few of each search, and relaxed the lowest. A lower packing may exist.", "lower_forms": "In r²SCAN+rVV10, the search for a precursor's reactions on this layer found the cell with 7 molecules 0.05 eV lower and the layer with a hole 0.41 eV lower. DFT relaxed each such form, in which molecules or protons have moved. The energies below are the lowest forms', but the structures, their other properties and the run times are the first search's. RPBE wasn't run on all those forms, so some energies lack it."}, "known_errors": ["This method's transition states missed our check against measurements: r²SCAN+rVV10 put 18 of 19, mostly of small molecules on silicon and metals, lower against the gas than experiments do, and was off by 0.38 eV on average (76% of their mean size, or 3.7 decades in a rate at 250 °C), and rev-vdW-DF2 by 0.30 eV (59%). A second check judged r²SCAN+rVV10's mean errors by pass marks that we fixed beforehand. Its measurements are mostly of small molecules, and its desorptions mostly of weakly bound ones, near 200 K. The 55 free-energy barriers to desorption from metals were 22% off, mostly too high, which passes, but is no better than guessing one value for all (rev-vdW-DF2 was 30% off, mostly too low, and misses). Without Au and Ag r²SCAN+rVV10's error is 32%, which would miss. The 31 on bare oxides and graphite were 18% off, which passes (rev-vdW-DF2 was 29% off, and misses). The 20 prefactors of desorption were 1.5 decades off, mostly too high, which only just passes, but is no better than guessing one value for all. The 16 free-energy barriers to a first reaction on metals were 26% off, mostly too low, which misses (rev-vdW-DF2 was 26% off, mostly too low, and misses). The 14 free-energy barriers to a layer's decomposition on metals were 51% off, mostly too high, which misses, and is no better than guessing one value for all (rev-vdW-DF2 was 50% off, and misses). The worst was four times too high, in a perfect layer that left its fragments no free site, and 3 more layers gave no value. The 10 chances that a precursor reacts at a collision were 4.2 decades off, too high in 8, which misses, and is no better than guessing one value for all (rev-vdW-DF2 was 4.0 decades off, too high in 8, and misses). About half of those references are our estimates from the dose that saturates a face, whereas the calculation is for its best site. The 12 chances that H₂ or CH₄ reacts at a collision with a metal were 1.6 decades off, too high in 12, which passes (rev-vdW-DF2 was 1.0 decades off, too high in 10, and passes). The 43 full layers' densities were 27% off, which misses. On metals the outcome was right for 42 of 43 molecules that react on heating, and 18 of 27 that leave whole, which misses. Another 5 of its slowest cases hadn't ended. No rate was checked for a precursor of Mo, Ru or Hf, on a native oxide, or for any precursor on a layer.", "Of 30 random early layers that were searched again, twice as hard and from another seed, 28 (nine on conductors) were compared in r²SCAN+rVV10, as the other two had since been given another form. The full layer's count changed in 10 (36%), by one molecule in seven and by two in three, so its density is rough. At the same coverage the mean energy of adding moved by 0.05 eV on average (4% of its mean size), either way. The first molecule's moved by over 0.1 eV in five, and by 0.69 eV (32%) at most.", "Every molecule takes one form, that of the first on the clean face, and counts only if it lies about as close to the face as that. Later reactions, such as further bonds to the face or cross-links, are left out, as are the barriers to adding each molecule. The cell holds a whole number of molecules, so the density comes in steps of 0.67 per nm². A real layer has disorder and gaps that so small a cell can't show.", "Energies are electronic ones, extrapolated to no smearing, with no zero-point, thermal or entropy terms and no spin–orbit coupling. They hold for this slab and coverage, and the slab's size wasn't varied for this case.", "These are calculated steps on ideal slabs, and no forecast of whether or where a film grows, even where the methods agree. A rule that we built on such steps called 22 of 50 published cases of selective deposition rightly (44%), where always saying “no selectivity” gets 25."], "coverages": {"about": "An energy of adding is the equation's, for each molecule that was added since the row before, and is negative where that is favourable. Heights are those of each molecule's top atom above the clean face's four highest heavy atoms. The hidden share and the widest opening (a circle's diameter) are of the molecules' van der Waals spheres, seen from straight above. The spacing is the mean distance to the nearest molecule's foot. Charges are Bader's, for each molecule's largest fragment. All but the energies are r²SCAN+rVV10's.", "in_order": [{"molecules": 0, "per_nm2": 0.0, "dipole_e_Å": 0.01, "work_function_eV": 4.95}, {"molecules": 1, "per_nm2": 0.7, "energy_of_adding_eV": {"r²SCAN+rVV10": -1.92, "rev-vdW-DF2": -1.31, "optB88-vdW": -1.59, "RPBE": 0.8}, "bonds_to_the_face": {"O–Cu": {"for_each_molecule": 3.0, "mean_Å": 2.07}}, "heights_Å": [4.5], "spacing_Å": 13.1, "hidden_share": 0.41, "widest_opening_Å": 8.1, "charge_e": -0.74, "dipole_e_Å": 0.51, "work_function_eV": 4.33}, {"molecules": 2, "per_nm2": 1.3, "bonds_to_the_face": {"O–Cu": {"for_each_molecule": 2.5, "mean_Å": 2.05}}, "heights_Å": [4.5, 4.8], "spacing_Å": 4.6, "hidden_share": 0.8, "widest_opening_Å": 3.2, "charge_e": -0.75, "dipole_e_Å": 0.7, "work_function_eV": 4.11}, {"molecules": 3, "per_nm2": 2.0, "bonds_to_the_face": {"O–Cu": {"for_each_molecule": 2.0, "mean_Å": 2.05}}, "heights_Å": [4.7, 5.0, 8.6], "spacing_Å": 4.7, "hidden_share": 0.96, "widest_opening_Å": 1.0, "charge_e": -0.71, "dipole_e_Å": 0.97, "work_function_eV": 3.8}, {"molecules": 4, "per_nm2": 2.7, "bonds_to_the_face": {"O–Cu": {"for_each_molecule": 2.8, "mean_Å": 2.09}}, "heights_Å": [5.1, 8.8, 9.1, 9.6], "spacing_Å": 4.5, "hidden_share": 0.98, "widest_opening_Å": 0.9, "charge_e": -0.7, "dipole_e_Å": 0.95, "work_function_eV": 3.81}, {"molecules": 5, "per_nm2": 3.4, "bonds_to_the_face": {"O–Cu": {"for_each_molecule": 2.6, "mean_Å": 2.09}}, "heights_Å": [7.2, 9.9, 10.4, 10.7, 10.7], "spacing_Å": 4.3, "hidden_share": 1.0, "widest_opening_Å": 0.3, "charge_e": -0.69, "dipole_e_Å": 0.91, "work_function_eV": 3.85}, {"molecules": 6, "per_nm2": 4.0, "bonds_to_the_face": {"O–Cu": {"for_each_molecule": 2.5, "mean_Å": 2.1}}, "heights_Å": [10.6, 10.6, 10.6, 10.8, 10.8, 10.8], "spacing_Å": 4.4, "hidden_share": 1.0, "widest_opening_Å": 0.0, "charge_e": -0.69, "dipole_e_Å": 0.96, "work_function_eV": 3.79}, {"molecules": 7, "per_nm2": 4.7, "bonds_to_the_face": {"O–Cu": {"for_each_molecule": 2.3, "mean_Å": 2.07}}, "heights_Å": [11.9, 12.2, 12.3, 12.5, 12.5, 12.6, 12.6], "spacing_Å": 4.2, "hidden_share": 1.0, "widest_opening_Å": 0.0, "charge_e": -0.68, "dipole_e_Å": 1.17, "work_function_eV": 3.52}, {"molecules": 8, "per_nm2": 5.4, "is": "the full layer", "bonds_to_the_face": {"O–Cu": {"for_each_molecule": 2.2, "mean_Å": 2.08}}, "heights_Å": [13.1, 13.1, 13.2, 13.2, 13.2, 13.2, 13.3, 13.3], "spacing_Å": 3.8, "hidden_share": 1.0, "widest_opening_Å": 0.0, "charge_e": -0.68, "dipole_e_Å": 0.99, "work_function_eV": 3.73}, {"molecules": 9, "per_nm2": 6.1, "is": "one more than the full layer", "bonds_to_the_face": {"O–Cu": {"for_each_molecule": 2.2, "mean_Å": 2.04}}, "formulas_after_protons_moved": {"PC₈H₁₉O₃": 1, "PC₈H₁₈O₃": 7, "PC₈H₁₇O₃": 1}, "heights_Å": [13.8, 13.9, 14.0, 14.0, 14.1, 14.1, 14.1, 14.1, 14.1], "spacing_Å": 3.8, "hidden_share": 1.0, "widest_opening_Å": 0.0, "charge_e": -0.66, "dipole_e_Å": 1.1, "work_function_eV": 3.59}]}, "full_layer": {"criterion": "By our own criterion the layer is full once further molecules would each gain over 1.4 eV less than the first, on average. That is, roughly and within bounds of our own, how much more weakly a molecule could bind and still be taken up and stay at 200 °C.", "molecules": 8, "per_nm2": 5.4, "count_by_each_method_among_the_listed_coverages": {"r²SCAN+rVV10": 8, "rev-vdW-DF2": 8, "optB88-vdW": 8}}, "values": [{"quantity": "the energy of adding the first molecule", "eV": {"r²SCAN+rVV10": -1.92, "rev-vdW-DF2": -1.31, "optB88-vdW": -1.59, "RPBE": 0.8}, "agreement": "The slab's 3 methods with dispersion agree on the sign, and span 0.61 eV, or 32% of r²SCAN+rVV10's value. RPBE, without dispersion, has the opposite sign to r²SCAN+rVV10."}, {"quantity": "the mean energy of adding a molecule, up to the full layer", "eV": {"r²SCAN+rVV10": -2.07, "rev-vdW-DF2": -1.62, "optB88-vdW": -2.07, "RPBE": 0.99}, "agreement": "The slab's 3 methods with dispersion agree on the sign, and span 0.45 eV, or 22% of r²SCAN+rVV10's value. RPBE, without dispersion, has the opposite sign to r²SCAN+rVV10."}], "notes": ["On a 3×3 mesh of k-points, r²SCAN+rVV10 moves the first molecule's energy by -0.01 eV (0%).", "On a 3×3 mesh of k-points, r²SCAN+rVV10 moves the full layer's mean energy by -0.01 eV (0%)."], "structure": {"about": "The full layer as r²SCAN+rVV10 relaxed it, in Å, without the hydrogens on carbon. The vacuum lies along +z.", "cell_in_the_plane": [[13.08, 0.0], [-6.54, 11.33]], "molecules": ["C -4.65 3.27 24.46; C -4.03 4.00 23.27; C -3.61 3.06 22.15; C -2.99 3.79 20.97; C -2.53 2.87 19.85; C -1.89 3.61 18.69; C -1.37 2.70 17.58; C -0.71 3.53 16.48; P -0.29 2.64 14.98; O -1.59 2.38 14.20; O 0.76 3.34 14.14; O 0.31 1.30 15.54; H 0.98 0.85 14.95", "C -7.60 8.87 24.61; C -7.01 9.59 23.41; C -6.67 8.67 22.24; C -6.09 9.40 21.04; C -5.73 8.48 19.88; C -5.15 9.23 18.68; C -4.75 8.30 17.54; C -4.21 9.07 16.34; P -3.86 8.06 14.90; O -5.17 7.66 14.20; O -2.89 8.75 13.94; O -3.17 6.81 15.51; H -2.41 6.42 14.95", "C -0.49 1.85 24.49; C 0.15 2.55 23.30; C 0.61 1.60 22.20; C 1.24 2.31 21.02; C 1.69 1.36 19.91; C 2.28 2.07 18.71; C 2.64 1.14 17.56; C 3.14 1.94 16.36; P 3.56 1.01 14.88; O 2.35 0.30 14.26; O 4.21 1.95 13.85; O 4.60 -0.03 15.41; H 5.44 -0.15 14.84", "C -3.62 7.46 24.56; C -3.03 8.21 23.37; C -2.68 7.30 22.20; C -2.10 8.06 21.02; C -1.72 7.17 19.84; C -1.18 7.93 18.65; C -0.82 7.02 17.48; C -0.40 7.80 16.24; P 0.07 6.75 14.86; O -1.14 6.02 14.25; O 0.83 7.53 13.78; O 1.07 5.77 15.54; H 1.79 5.38 14.94", "C 3.76 0.39 24.53; C 4.39 1.11 23.34; C 4.82 0.17 22.22; C 5.44 0.89 21.04; C 5.89 -0.02 19.90; C 6.50 0.74 18.74; C 6.97 -0.14 17.58; C 7.61 0.72 16.49; P 8.02 -0.12 14.96; O 6.74 -0.26 14.11; O 9.14 0.54 14.17; O 8.46 -1.55 15.44; H 9.20 -1.95 14.88", "C 0.32 6.08 24.53; C 0.93 6.81 23.34; C 1.28 5.88 22.18; C 1.89 6.61 20.99; C 2.29 5.69 19.85; C 2.91 6.44 18.67; C 3.37 5.52 17.55; C 3.97 6.33 16.40; P 4.37 5.39 14.93; O 3.07 5.07 14.18; O 5.39 6.11 14.07; O 5.01 4.09 15.51; H 5.69 3.62 14.94", "C 1.40 10.28 24.61; C 2.02 11.00 23.43; C 2.40 10.08 22.28; C 3.01 10.82 21.09; C 3.37 9.92 19.92; C 3.94 10.68 18.73; C 4.23 9.79 17.53; C 4.73 10.61 16.34; P 5.17 9.66 14.88; O 3.97 9.06 14.13; O 6.02 10.49 13.90; O 6.02 8.53 15.54; H 6.71 8.07 14.94", "C 4.33 4.66 24.52; C 4.95 5.40 23.34; C 5.34 4.48 22.19; C 5.95 5.21 21.01; C 6.37 4.29 19.87; C 6.94 5.03 18.67; C 7.31 4.10 17.52; C 7.75 4.89 16.29; P 8.25 3.91 14.87; O 7.11 3.04 14.33; O 8.77 4.81 13.73; O 9.42 3.09 15.49; H 10.16 2.73 14.89"], "atoms_of_the_face_that_they_are_bonded_to": "Cu -1.51 2.49 12.20; Cu 0.72 3.74 12.20; Cu 2.92 5.02 12.18; Cu 2.92 2.52 12.15; Cu 7.28 5.03 12.11; Cu -5.88 10.05 12.17; Cu 2.81 -0.02 12.21; Cu 5.04 1.25 12.13; Cu 7.22 2.51 12.26; Cu 9.46 3.76 12.10; Cu -3.63 8.82 12.08; Cu 7.17 -0.05 12.14; Cu 9.37 1.19 12.26; Cu 0.69 8.80 12.14; Cu 11.62 -0.01 12.16; Cu 0.75 6.28 12.06; Cu 5.13 6.28 12.13; Cu 7.32 7.56 12.21"}, "run_times": ["search for a layer's packing with the learned potential PET-MAD and D3(BJ), 9 runs (138 to 378 atoms): 513 to 2,381 s each on 32 vCPUs (Intel Xeon).", "r²SCAN+rVV10 relaxation, with the learned potential PET-MAD choosing the steps, 2 runs (108 atoms): 116 to 265 s each on 16 vCPUs (AMD EPYC, Intel Xeon).", "r²SCAN+rVV10 single point, with a search for lower electronic states, 6 runs (108 to 228 atoms): 1,289 to 4,518 s each on 16 vCPUs (AMD EPYC, Intel Xeon).", "anneals by molecular dynamics, and relaxations with a learned potential, and not DFT, 9 runs (138 to 378 atoms): 61 to 165 s each on one shared H100.", "r²SCAN+rVV10 start of a relaxation, with the learned potential PET-MAD choosing the steps, 25 runs (138 to 258 atoms): 172 to 1,279 s each on 16 vCPUs (AMD EPYC, Intel Xeon).", "a run of the DFT code that needed more memory, 3 runs (228 to 258 atoms): 510 to 1,577 s each on 16 vCPUs (AMD EPYC, Intel Xeon).", "r²SCAN+rVV10 single point, with a search for lower electronic states, 9 runs (108 to 378 atoms): 882 to 2,549 s each on 32 vCPUs (AMD EPYC, Intel Xeon).", "r²SCAN+rVV10 start of a relaxation, with the learned potential PET-MAD choosing the steps, 20 runs (288 to 378 atoms): 190 to 647 s each on 32 vCPUs (AMD EPYC, Intel Xeon).", "r²SCAN+rVV10 relaxation of a molecule in the DFT code, with the learned potential PET-MAD choosing the steps (31 atoms): 51 s on 16 vCPUs (AMD EPYC).", "r²SCAN+rVV10 single point of a molecule in the DFT code, with a search for lower electronic states (31 atoms): 38 s on 16 vCPUs (AMD EPYC).", "r²SCAN+rVV10 relaxation of a molecule in the DFT code, with the learned potential PET-MAD choosing the steps (2 atoms): 11 s on 8 vCPUs (AMD EPYC).", "r²SCAN+rVV10 single point of a molecule in the DFT code, with a search for lower electronic states (2 atoms): 20 s on 8 vCPUs (AMD EPYC).", "search for a layer's weakest molecule with the learned potential PET-MAD and D3(BJ) (348 atoms): 301 s on 16 vCPUs (Intel Xeon).", "r²SCAN+rVV10 relaxation, with the learned potential PET-MAD choosing the steps (318 atoms): 628 s on 32 vCPUs (AMD EPYC).", "rev-vdW-DF2 single point, with a search for lower electronic states, 5 runs (108 to 258 atoms): 490 to 4,120 s each on 16 vCPUs (AMD EPYC, Intel Xeon).", "optB88-vdW single point, with a search for lower electronic states, 5 runs (108 to 228 atoms): 480 to 2,363 s each on 16 vCPUs (AMD EPYC, Intel Xeon).", "RPBE single point, with a search for lower electronic states, 6 runs (108 to 258 atoms): 979 to 2,970 s each on 16 vCPUs (AMD EPYC, Intel Xeon).", "rev-vdW-DF2 single point, with a search for lower electronic states, 6 runs (228 to 378 atoms): 519 to 2,081 s each on 32 vCPUs (AMD EPYC, Intel Xeon).", "optB88-vdW single point, with a search for lower electronic states, 6 runs (258 to 378 atoms): 527 to 1,731 s each on 32 vCPUs (AMD EPYC, Intel Xeon).", "RPBE single point, with a search for lower electronic states, 5 runs (288 to 378 atoms): 590 to 2,088 s each on 32 vCPUs (AMD EPYC, Intel Xeon).", "rev-vdW-DF2 single point of a molecule in the DFT code, with a search for lower electronic states (31 atoms): 36 s on 16 vCPUs (AMD EPYC).", "optB88-vdW single point of a molecule in the DFT code, with a search for lower electronic states (31 atoms): 35 s on 16 vCPUs (AMD EPYC).", "RPBE single point of a molecule in the DFT code, with a search for lower electronic states (31 atoms): 29 s on 16 vCPUs (Intel Xeon).", "rev-vdW-DF2 single point of a molecule in the DFT code, with a search for lower electronic states (2 atoms): 18 s on 8 vCPUs (AMD EPYC).", "optB88-vdW single point of a molecule in the DFT code, with a search for lower electronic states (2 atoms): 16 s on 8 vCPUs (AMD EPYC).", "RPBE single point of a molecule in the DFT code, with a search for lower electronic states (2 atoms): 9 s on 8 vCPUs (AMD EPYC)."]}